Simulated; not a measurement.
{"formula": "MgGa2SiN4", "space_group": "I-42m", "property": "point defect", "of": {"defect": "Al on Si's site"}, "method": {"name": "HSE06 supercell at one k-point, with the atoms held where r²SCAN left them after a search in PBEsol, and corrected for its size", "program": "VASP 6.6.1, with our DFT code for the band gap and the permittivities, and pydefect 0.10.1 for the correction", "known_error": "Only two deep acceptors' levels were checked, which were 0.06 and 0.13 eV deeper than measured; it binds localised holes less deeply than our study in r²SCAN, by up to 2 eV in the widest gaps."}, "notes": ["Charges from +1 to −1 were calculated, in a supercell of 80 atoms whose images lie 9.6 Å apart. There, at one mean-value k-point, away from Γ, VASP relaxed eleven defect structures with PBEsol, and then, with r²SCAN, the best at each charge that the defect held. A relaxation stops, often at its first step in the second functional, once it is predicted to gain under 4 meV more in the first or 8 meV in the second, and that gain is counted. One that runs out of steps may have up to 50 meV left. The size correction (after Kumagai and Oba) uses a static permittivity of 8.8 to 9.5 by axis.", "Only the nearest neighbours are listed, so longer bonds may be left out.", "The remaining notes are on the crystal's structure and ground state.", "The gap in r²SCAN is typically 20 to 30% too narrow, by our tests."], "caution": "Some of these results are doubtful; see the notes after them.", "structure": {"cell": {"a": 4.538, "c": 8.505}, "sites": [["Mg", "2a", 0, 0, 0], ["Ga", "4d", 0, 0.5, 0.25], ["Si", "2b", 0, 0, 0.5], ["N", "8i", 0.2211, 0.2211, 0.3793]], "relaxed_in": "r²SCAN", "starting_structure": "a calculated one from the Alexandria database"}, "values": {"host_band_gap_eV": 4.19, "stable_charges": [0, -1], "transition_levels": [{"charges": "0/-1", "above_valence_band_eV": 0.63, "below_conduction_band_eV": 3.56}]}, "ground_state": {"method": "r²SCAN", "program": "our DFT code", "energy_above_hull_meV_per_atom": 29, "magnetic_order": "none"}, "notes_on_the_results": {"notes": ["VASP then ran HSE06 on four of the defect's structures and on the perfect cell, with the atoms held. Those are the states that were stable in r²SCAN or might become so, and the hybrid hasn't tested any other charge. The valence-band top is the perfect cell's highest level, moved by r²SCAN's step from its k-point to the true top, and the gap of 4.2 eV is HSE06's by our DFT code.", "As the Fermi level rises through the gap, the defect's charge goes from 0 to −1. (0/−1) lies 0.63 eV above the valence-band top and 3.56 eV below the conduction-band bottom. No positive state was found to be stable in the gap (though the crossing (+1/0) lies only 0.04 eV inside the valence band).", "Counting from the valence-band top, the study from r²SCAN's energies, in the same gap, has (+1/0) unsettled at 0.30 eV; (0/−1) at 0.88 eV. That study's energy at a charge of 0 isn't plain r²SCAN's, whose self-interaction tends to spread a carrier. The trapped hole's energy is taken from its orbital, as calculated in the same structure without that carrier.", "At a charge of −1, it has 4 N at 1.85 Å, where Si had 4 N at 1.75 Å. At a charge of 0, with one unpaired electron and 75% of the atoms' spin on two N, it has 4 N at 1.83 to 1.87 Å, where Si had 4 N at 1.75 Å.", "With self-interaction taken out, the study in r²SCAN traps a hole 0.88 eV from the valence-band top, at a charge of 0. Methods can differ by half an eV or more on such a carrier, even on one structure.", "HSE06 often makes so wide a gap too narrow, by a few tenths of an eV or, in the widest, by over 2 eV, so levels may lie further from one edge or both than is given, and one just inside the true gap may be missed."]}, "run_times": {"this_property": ["Our DFT code, r²SCAN single point (8 atoms, 5×5×5 k-mesh): 7 s on 4 vCPUs (AMD EPYC).", "Our DFT code, HSE06 single point with band energies (8 atoms, 75 k-points, bands at 3 k-points): 24 s on 16 vCPUs (AMD EPYC).", "Our DFT code, r²SCAN single point with band energies (8 atoms, 245 k-points, bands at 4 k-points): 8 s on 4 vCPUs (AMD EPYC).", "Our DFT code, r²SCAN DFPT Γ-point phonons, permittivity and Born charges with their ground state (8 atoms, 5×5×5 k-mesh, further k-points of its own for the field's response): 4 s on one H100 GPU.", "pydefect, finite-size charge corrections, 17 runs: 2 to 3 s each on 4 vCPUs, summing to 42 s.", "Its runs, timed or not, include those on the perfect crystal, and the semilocal search for the defect's structures."]}}